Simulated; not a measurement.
{"formula": "Na2S2O3", "space_group": "P2_1/c", "property": "point defect", "of": {"defect": "S vacancy", "site": ["S", "4e", 0.2883, 0.1047, 0.4753]}, "method": {"name": "r²SCAN supercell at one k-point, searched from several starting structures in PBEsol, corrected for its size, and set against HSE06's band edges", "program": "VASP 6.6.1, with our DFT code for the band edges and the permittivity, and pydefect 0.10.1 for the correction", "known_error": "Seven anion vacancies' levels were 0.6 eV from measured ones on average; formation energies were 0.5 eV off for Schottky and Frenkel pairs, nearly all in halides, and a like calculation of neutral oxygen vacancies was 0.8 eV off."}, "notes": ["The remaining notes are on the crystal's structure and ground state.", "The gap in r²SCAN is typically 20 to 30% too narrow, by our tests."], "caution": "Some of these results are doubtful; see the notes after them.", "structure": {"cell": {"a": 8.48, "b": 8.077, "c": 6.4, "beta": 96.81}, "sites": [["Na", "4e", 0.0464, 0.1967, 0.1236], ["Na", "4e", 0.4177, 0.6261, 0.7046], ["S", "4e", 0.2331, 0.5479, 0.2044], ["S", "4e", 0.2883, 0.1047, 0.4753], ["O", "4e", 0.1182, 0.0372, 0.824], ["O", "4e", 0.1634, 0.7041, 0.1163], ["O", "4e", 0.3834, 0.5857, 0.3394]], "relaxed_in": "r²SCAN", "starting_structure": "a measured one from the Crystallography Open Database"}, "values": {"host_band_gap_eV": 5.68, "stable_charges": [1, 0, -1, -2], "transition_levels": [{"charges": "+1/0", "above_valence_band_eV": 0.92, "below_conduction_band_eV": 4.77}, {"charges": "0/-1", "above_valence_band_eV": 4.32, "below_conduction_band_eV": 1.37}, {"charges": "-1/-2", "above_valence_band_eV": 4.39, "below_conduction_band_eV": 1.29}], "formation_energy_with_fermi_level_at_valence_band_top_eV": {"+1": -0.1, "0": 0.82, "-1": 5.13, "-2": 9.52}, "formation_energy_with_fermi_level_in_mid_gap_eV": 0.82, "growth_for_these_energies": {"favours_the_defect": "most", "chemical_potentials_from_elements_at_0_K_eV": {"S": -0.01}, "in_equilibrium_with": ["the phases into which the crystal would decompose, in its place", "solid Na₂S₅ from the Materials Project", "solid NaS₂ from the Materials Project"]}, "opposite_growth": {"chemical_potentials_from_elements_at_0_K_eV": {"S": 0.0}, "in_equilibrium_with": ["the phases into which the crystal would decompose, in its place", "elemental S"], "adds_to_formation_energy_eV": 0.01}, "unpaired_electrons": {"+1": 1, "0": 0, "-1": 1, "-2": 0}, "capture_of_a_carrier": {"charge_before": -1, "captures": "hole", "zero_phonon_line_eV": 4.32, "relaxation_energy_eV": 2.15, "mean_phonon_energy_meV": 37, "huang_rhys_factor": 57.6, "classical_barrier_to_nonradiative_capture_eV": 0.54, "emission_peak_if_radiative_eV": 2.16, "emission_width_at_300_K_eV": 0.85}}, "ground_state": {"method": "r²SCAN", "program": "our DFT code", "energy_above_hull_meV_per_atom": 44, "magnetic_order": "none"}, "notes_on_the_results": {"notes": ["Charges from +2 to −2 were calculated, in a supercell of 56 atoms whose images lie 10.0 Å apart. There, at one mean-value k-point, away from Γ, VASP relaxed ten defect structures with PBEsol, and then, with r²SCAN, the best at each charge that the defect held. A relaxation stops, often at its first step in the second functional, once it is predicted to gain under 4 meV more in the first or 8 meV in the second, and that gain is counted. One that runs out of steps may have up to 50 meV left. The size correction (after Kumagai and Oba) uses a static permittivity of 5.3 to 6.7 by axis. Of two sites it is on the one that is lowest at a charge of 0, by 0.01 eV in PBEsol. Its other charges were started only there, and on another site its levels may differ.", "Aligned by the mean electrostatic potential, HSE06's valence-band top lies 0.55 eV below r²SCAN's, and its conduction-band bottom 0.29 eV above r²SCAN's, whose gap is 4.84 eV with the supercell's settings. Unless it is said below, a deep level stays put while those edges move, so its depth changes by that edge's shift.", "At a charge of 0, its nearest S (at first 2.01 Å away) moves about 0.2 Å inwards. At a charge of −1, with one unpaired electron and 75% of the atoms' spin on two S, its nearest S (at first 2.01 Å away) moves about 0.15 Å inwards. At a charge of +1, with one unpaired electron and 98% of the atoms' spin on one S and three O, its nearest S (at first 2.01 Å away) moves about 0.05 Å outwards. At a charge of −2, one S atom nearby moves 1.0 Å towards the site, and then has 5 Na at 2.62 to 2.80 Å and 1 O at 3.06 Å, while one other S atom moves 0.5 Å towards the site.", "These energies put the crystal 44 meV per atom above its competing phases of other formulas, so it is taken as level with them, which narrows the chemical potentials' range or fixes them.", "At a charge of −1 the defect can capture a hole from the valence-band top, which frees 4.32 eV. The atoms then move, by 4.3 amu^½ Å in mass-weighted distance, and give 2.15 eV to phonons, so the emission peaks at 2.16 eV. Of that relaxation, 0.18 eV is the correction for the cell's size, mostly for the ions' polarisation beyond it. The motion and its forces are only those within the cell. By the forces that set off that motion, the phonons' mean energy is 37 meV, and so the Huang–Rhys factor is 58. That makes the band 0.67 eV wide at half its height in the cold, and 0.85 eV at 300 K. The two states' parabolas cross 0.54 eV up, which is the classical barrier to capture without light. Any error in HSE06's gap passes into these energies. Stiff modes rule the phonons' mean energy, so the Huang–Rhys factor is a lower bound. The hole is taken from its band's edge, though by this method it first traps itself in this crystal, by 1.03 eV, which would lower the zero-phonon line by as much. In our tests in GaN, this method's emission peaks were 0.15 to 0.9 eV too low.", "With the Fermi level at the valence-band top, the formation energy is 1.62 eV at a charge of +2. By these runs that charge is never stable, and in a larger cell the defect may not keep it.", "O₂ is taken as no richer than at 1000 K and 1 bar, and all else is at 0 K. With the Fermi level less than 0.10 eV above the valence-band top, or less than 0.92 eV below the conduction-band bottom, its energy is below zero, so it would form until it had pushed the Fermi level back.", "The size correction reaches 1.7 eV, so the energy at a charge of −2 is less sure. By this method, the last hole at a charge of +1 is bound hardly more deeply, if at all, than one that traps itself in the perfect crystal, which gains 1.03 eV with its self-interaction avoided. So it may belong or pass to the host, and that charge may not be stable. By this method, the last electron at a charge of −1 and −2 is bound hardly more deeply, if at all, than one that traps itself in the perfect crystal, which gains 2.16 eV with its self-interaction avoided. So it may belong or pass to the host, and those charges may not be stable. The charge −1 is stable by only 0.04 eV, which is within this method's error, so it may not be stable at all. Only the nearest neighbours are listed, so longer bonds may be left out. HSE06 often makes so wide a gap too narrow, by a few tenths of an eV or, in the widest, by over 2 eV, so levels may lie further from one edge or both than is given, and one just inside the true gap may be missed. The edges' error also passes into the formation energies of charged states, and of those with a shallow or localised carrier."]}, "run_times": {"this_property": ["Our DFT code, r²SCAN single point (28 atoms, 24 k-points): 21 s on 4 vCPUs (Intel Xeon).", "Our DFT code, HSE06 single point with band energies (28 atoms, 12 k-points, bands at 2 k-points): 82 s on 16 vCPUs (Intel Xeon).", "Our DFT code, r²SCAN single point with band energies (28 atoms, 54 k-points, bands at 4 k-points): 9 s on 16 vCPUs (Intel Xeon).", "Our DFT code, r²SCAN DFPT Γ-point phonons, permittivity and Born charges with their ground state (28 atoms, 24 k-points, further k-points of its own for the field's response): 1.9 min on 16 vCPUs (Intel Xeon).", "pydefect, finite-size charge corrections, 12 runs: 1 to 4 s each on 4 vCPUs, summing to 31 s.", "Its runs, timed or not, include those on the perfect crystal, and any on an element, but not those behind its hull of competing phases."]}}